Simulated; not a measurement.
{"formula": "Hf3Pd2Zn4", "space_group": "C2/m", "property": "optical response and colour of a metal", "method": {"name": "r²SCAN", "program": "dft", "known_error": "In our tests on 21 metals, its reflectance near 633 nm missed the measured one by 4 percentage points in the median, but by 19 to 28 in copper, TiN and AuAl₂, and in an earlier test by 38 in VN."}, "notes": ["The spectrum is that of independent particles, without local fields or spin–orbit coupling. The free electrons' damping isn't calculated, but taken as 0.1 eV. The transitions between bands are smeared by 0.1 eV, and their lifetimes, which would smooth peaks and dips, are left out.", "A reflectance is a flat surface's at normal incidence, and the colour is that of its mirror reflection in daylight. They and ε are means over polarisations. The film is free-standing and has that mean ε, and the sunlight is AM1.5G. The sphere is far smaller than the wavelength, and a value for a range is a mean over photon energy.", "The lowest plasmon is taken as the first energy at which ε₁ rises through zero with an ε₂ under 2, or under 5 if that zero is sharp. The strongest peak of energy loss can lie far higher. Over 8 eV ε₁ often grazes zero, so the plasmon can be many eV wide, and another zero could have counted. Its energy hasn't been tested against measurement."], "structure": {"cell": {"a": 9.67, "b": 4.455, "c": 8.189, "beta": 123.32}, "sites": [["Hf", "2a", 0, 0, 0], ["Hf", "4i", 0.332, 0, 0.3348], ["Pd", "4i", 0.3868, 0, 0.7219], ["Zn", "4i", 0.0553, 0, 0.3914], ["Zn", "4i", 0.2819, 0, 0.9524]], "relaxed_in": "r²SCAN", "starting_structure": "a calculated one from the Alexandria database"}, "values": {"unscreened_plasma_energy_of_free_electrons_eV": 4.13, "least_unscreened_plasma_energy_over_polarisations_eV": 3.31, "polarisation_of_plasmon_and_onset": "in the direction in which the crystal conducts best", "lowest_plasmon_eV": 14.93, "interband_onset_eV": null, "reflectance_percent": {"450 nm": 55, "550 nm": 60, "633 nm": 57, "650 nm": 57}, "permittivity_at_633_nm": {"ε1": -3.1, "ε2": 23}, "interband_ε2": {"0.5 eV": 75, "0.75 eV": 48, "1 eV": 37, "1.25 eV": 31, "1.5 eV": 26, "2 eV": 23, "3 eV": 11, "5 eV": 7.6}, "plasmonic_quality_−ε1/ε2_at_633_nm": 0.13, "colour_CIELAB": {"L*": 81, "a*": -2, "b*": 3, "C*": 4}, "sunlight_absorbed_by_an_opaque_piece_percent": 39, "daylight_through_a_10_nm_film_percent": 20, "width_of_hyperbolic_range_eV": 0.0, "absorption_of_a_small_sphere_in_water_um2_per_um3": {"400 to 700 nm": 14, "700 to 1350 nm": 4.9}, "mean_interband_ε2_from_800_to_2500_nm": 40}, "ground_state": {"method": "r²SCAN", "program": "dft", "energy_above_hull_meV_per_atom": 44, "magnetic_order": "none"}, "notes_on_the_results": {"notes": ["The free electrons' plasma energy is 4.13 eV (5.4 at 52° from a, 3.3 at 18° from c and 3.3 along b). The plasmon is given for light polarised in the direction in which the crystal conducts best. With the transitions between bands, the lowest plasmon lies at 14.93 eV, where that polarisation's ε₁ rises through zero and ε₂, with the free electrons' part, is 0.94.", "For light polarised in the direction in which the crystal conducts best, the ε₂ of the transitions between bands is already over 1 at 0.3 eV, the lowest energy that is looked at, so no onset is given. A clear window, in which it stays under 1 just above the plasmon, is looked for only where the plasmon lies under 5 eV.", "At 633 nm, by axis, ε is −15 + 31i at 53° from a, 1.5 + 19i along b and 4.1 + 20i at 20° from c. Depending on the polarisation, the reflectance runs from 51 to 70%, a contrast of 19 points.", "The absorption of a small sphere of it in water has no strong, clear peak between 0.5 and 5 eV, but rises to 61 μm² per μm³ by 5 eV. The sphere's plasmon needs ε₁ near −3.5 and a small ε₂.", "From 2.68 eV to 4.18 eV, ε₁ is negative for one polarisation and positive for another, and that is the widest of several such stretches. But to count as hyperbolic it has to be larger in size than ε₂ in both, and no such range is 0.05 eV wide. Within that stretch it comes nearest at 3.48 eV, where ε is −7.9 + 7.1i at 57° from a and 2.1 + 11i along b."]}, "run_times": {"this_property": ["r²SCAN single point with independent-particle optics (9 atoms, 400 k-points, 200-point k-mesh for the optics, 152 bands, k·p interpolation between the k-points): 3.3 min on 4 vCPUs (AMD EPYC)."]}}